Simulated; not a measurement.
{"formula": "Li2Zr2Ni2GaAl", "space_group": "P-4m2", "property": "orbital make-up of the electronic states", "method": {"name": "r²SCAN, with Löwdin's projections of the states", "program": "our DFT code", "known_error": "In our tests on 61 crystals, our DFT code and VASP agreed within 0.05 eV on a centre and 1 point on a share nine times in ten, but another choice of orbitals often changes a share by 10 to 60% of itself, and typically moves a centre by 0.1 eV, or by 0.3 for an early metal's d and 0.7 for a metal's p."}, "notes": ["Our DFT code projects the states on free atoms' orbitals, made orthogonal by Löwdin's method, and our own script averages over energy, so counts and shares are approximate.", "A shell's centre is the mean energy of the middle 80% of its filled states, over all its element's atoms, and its marks are the means around their 10% and 90% points. Its count includes its share of the bonds, so a formally empty shell has one too.", "Energies are from the valence-band top, and states are counted down to −12 eV, or −17 for Zr 4d, Ga 4s, Ga 4p and Al 3p. A shell may have gaps between its marks, so its centre is a mean and needn't be a level. Weight in a distant band can pull a mark far out, and the centre too.", "The shares of the highest filled and the lowest empty state are means over any states that are degenerate with them. Those within 0.3 eV can differ, since a flatter band nearby can outweigh that state.", "The rest of the states lies in shells that aren't named, such as most elements' outer s, or in no orbital, as between the atoms. Most metals' empty p shells aren't projected on, so their neighbours' counts and shares take in part of that weight.", "The remaining notes are on the crystal's structure and ground state.", "In an intermetallic compound, boride, carbide or silicide of a transition metal, the gap in r²SCAN can be too wide as well as too narrow."], "structure": {"cell": {"a": 4.315, "c": 6.104}, "sites": [["Li", "2g", 0, 0.5, 0.2458], ["Zr", "1a", 0, 0, 0], ["Zr", "1c", 0.5, 0.5, 0.5], ["Ni", "2g", 0, 0.5, 0.7474], ["Ga", "1b", 0.5, 0.5, 0], ["Al", "1d", 0, 0, 0.5]], "relaxed_in": "r²SCAN", "starting_structure": "a calculated one from the Open Quantum Materials Database"}, "values": {"filled_shells": {"Zr 4d": {"electrons_per_atom": 3.3, "centre_eV": -1.59, "lower_mark_eV": -4.3, "upper_mark_eV": -0.2}, "Ni 3d": {"electrons_per_atom": 8.8, "centre_eV": -1.76, "lower_mark_eV": -2.6, "upper_mark_eV": -0.9}, "Ga 4s": {"electrons_per_atom": 1.2, "centre_eV": -6.43, "lower_mark_eV": -7.5, "upper_mark_eV": -3.4}, "Ga 4p": {"electrons_per_atom": 2.8, "centre_eV": -1.94, "lower_mark_eV": -3.9, "upper_mark_eV": -0.2}, "Al 3p": {"electrons_per_atom": 2.8, "centre_eV": -1.86, "lower_mark_eV": -3.8, "upper_mark_eV": -0.2}}, "shares_within_0.3_eV_of_the_valence_band_top_percent": {"Zr 4d": 39, "Ni 3d": 25, "Al 3p": 16, "Ga 4p": 13, "the rest": 7}, "shares_within_0.3_eV_of_the_conduction_band_bottom_percent": {"Zr 4d": 41, "Ni 3d": 37, "Al 3p": 7, "Ga 4p": 7, "the rest": 8}, "shares_of_the_highest_filled_state_percent": {"Ni 3d": 40, "Al 3p": 24, "Ga 4p": 24, "the rest": 11}, "shares_of_the_lowest_empty_state_percent": {"Ni 3d": 43, "Zr 4d": 36, "Al 3p": 7, "Ga 4p": 6, "the rest": 8}}, "ground_state": {"method": "r²SCAN", "program": "our DFT code", "energy_above_hull_meV_per_atom": 0, "magnetic_order": "none"}, "run_times": {"this_property": ["Our DFT code, r²SCAN single point with density of states (8 atoms, 245 k-points, 1,521-point k-mesh for the density of states): 62 s on 4 vCPUs (Intel Xeon)."]}}